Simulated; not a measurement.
{"formula": "LaCu2In5", "space_group": "Immm", "property": "electric field gradients and quadrupole couplings", "method": {"name": "r²SCAN", "program": "dft", "known_error": "In our tests on 74 crystals, 83 quadrupole couplings of various elements lay typically 10% from the measured ones, and within 25% four times in five, though small ones can be far off."}, "notes": ["The gradients are for atoms at rest. Vzz is the tensor's principal value of largest size. A coupling is the size of eQVzz/h, for the isotope's tabulated quadrupole moment Q (Stone, IAEA, INDC(NDS)-0833, 2021). A site's number counts its element's sites in the structure's order.", "Spin–orbit coupling is left out, which can move the gradients at and beside In. In our tests it moved some heavy elements' by next to nothing, and Bi's in Bi₂Se₃ by over half.", "At La, In1 and In2, a coarser mesh of k-points may change the gradient by up to a quarter, or by 0.04 × 10²¹ V/m² where it is small."], "caution": "Some of these results are doubtful; see the notes after them.", "values": {"sites": {"La": {"Vzz_1e21_V_per_m2": 4.41, "asymmetry": 0.81, "isotope": "139La", "quadrupole_coupling_size_MHz": 22.0, "highest_NQR_line_MHz": 4.38}, "Cu": {"Vzz_1e21_V_per_m2": 0.84, "asymmetry": 0.46, "Vzz_axis": "along a", "isotope": "63Cu", "quadrupole_coupling_size_MHz": 4.49, "highest_NQR_line_MHz": 2.33}, "In1": {"Vzz_1e21_V_per_m2": -9.25, "asymmetry": 0.84, "isotope": "115In", "quadrupole_coupling_size_MHz": 173, "highest_NQR_line_MHz": 27.1}, "In2": {"Vzz_1e21_V_per_m2": -8.49, "asymmetry": 0.37, "isotope": "115In", "quadrupole_coupling_size_MHz": 158, "highest_NQR_line_MHz": 26.1}}}, "structure": {"cell": {"a": 4.356, "b": 7.707, "c": 10.642}, "sites": [["La", "2a", 0, 0, 0], ["Cu", "4j", 0.5, 0, 0.253], ["In", "2d", 0.5, 0, 0.5], ["In", "8l", 0, 0.1963, 0.3485]], "relaxed_in": "r²SCAN", "starting_structure": "a calculated one from the Alexandria database"}, "ground_state": {"method": "r²SCAN", "program": "dft", "energy_above_hull_meV_per_atom": 48, "magnetic_order": "none"}, "notes_on_the_results": {"notes": ["By Löwdin's projections, Cu's d orbitals hold 9.74 electrons, and dxy + dx²−y² − (dxz + dyz)/2 − dz² is 0.00, with z along the axis of Vzz. These counts move charge from anions to cations, so they compare only between sites with like neighbours, and to about 0.03 electron. A positive imbalance makes Vzz more positive, but uneven p orbitals, which aren't counted, often outweigh it.", "Where the asymmetry is near 1, Vzz's sign and axis say little."]}, "run_times": {"this_property": ["r²SCAN single point with electric field gradients, 2 runs (8 atoms): 15 s (1,080 k-points) and 24 s (2,304 k-points) on 16 vCPUs (AMD EPYC).", "r²SCAN single point (8 atoms, 540 k-points): 21 s on 4 vCPUs (AMD EPYC).", "Together these used 12 vCPU-minutes."]}}